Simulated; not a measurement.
{"formula": "Bi6Cu3S10I", "space_group": "Pnma", "property": "the gap and the moments in a hybrid functional", "method": {"name": "a hybrid functional, starting from the crystal as relaxed in r²SCAN", "program": "dft", "settings": {"hybrid": "PBE0"}, "run_in": "PBE0", "as_run": ["The DFT code calculated the crystal as relaxed in r²SCAN, with no atom moved, in PBE0, which has 25% exact exchange at every range, with the rest of exchange and correlation from PBE."], "in_general": "Bands and any moments are made self-consistent in the hybrid from the ground state's magnetic order, with atoms held and without spin–orbit coupling. The less a crystal screens, the more exact exchange it needs. In our tests against 125 nonmagnetic solids' measured gaps, HSE06 was mostly nearer where PBE0 gave under 5 eV, which averaged 0.5 too wide. PBE0 was nearer above. Beyond 6.5 eV both fell short. The DFT code gives the levels and the moments, and our own scripts find the band edges among them.", "caveats": ["Spin–orbit coupling, which is left out, may narrow this gap. In our tests on 266 insulators with bismuth, pooled over methods from PBE and r²SCAN to hybrids and G₀W₀, it took 0.45 eV off the gap in the median, and up to 1.7."]}, "notes": ["The DFT code calculated the crystal as relaxed in r²SCAN, with no atom moved, in PBE0, which has 25% exact exchange at every range, with the rest of exchange and correlation from PBE."], "values": {"band_gap_by_PBE0_in_eV": 2.01}, "structure": {"cell": {"a": 17.615, "b": 4.001, "c": 27.487}, "sites": [["Bi", "4c", 0.0132, 0.25, 0.1483], ["Bi", "4c", 0.1341, 0.25, 0.7413], ["Bi", "4c", 0.2427, 0.25, 0.3441], ["Bi", "4c", 0.339, 0.25, 0.0744], ["Bi", "4c", 0.4013, 0.25, 0.507], ["Bi", "4c", 0.4547, 0.25, 0.9374], ["Cu", "4c", 0.0528, 0.25, 0.3124], ["Cu", "4c", 0.3178, 0.25, 0.6146], ["Cu", "4c", 0.3394, 0.25, 0.7505], ["S", "4c", 0.0311, 0.25, 0.9473], ["S", "4c", 0.0817, 0.25, 0.5121], ["S", "4c", 0.1341, 0.25, 0.0783], ["S", "4c", 0.1468, 0.25, 0.8365], ["S", "4c", 0.1955, 0.25, 0.6344], ["S", "4c", 0.2401, 0.25, 0.249], ["S", "4c", 0.3788, 0.25, 0.83], ["S", "4c", 0.4, 0.25, 0.6792], ["S", "4c", 0.4716, 0.25, 0.2516], ["S", "4c", 0.4775, 0.25, 0.1154], ["I", "4c", 0.2514, 0.25, 0.9545]], "relaxed_in": "r²SCAN", "starting_structure": "a measured one from the Crystallography Open Database"}, "notes_on_the_results": {"notes": ["Band gap (PBE0): 2.01 eV, direct, at Γ. Spin–orbit coupling, which is left out, may narrow this gap. In our tests on 266 insulators with bismuth, pooled over methods from PBE and r²SCAN to hybrids and G₀W₀, it took 0.45 eV off the gap in the median, and up to 1.7. r²SCAN's own gap is 0.77 eV, and direct."]}, "run_times": {"this_calculation": ["PBE0 single point (80 atoms, 4 k-points): 90 s on 32 vCPUs (AMD EPYC)."]}}